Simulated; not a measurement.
{"formula": "MgTi14O25", "space_group": "C2/c", "property": "a calculation that gave no result", "of": {"calculation": "a slab", "settings": {"faces": 3, "most_electrons": 3000, "hybrid_electrons": 1200, "states": true, "thickness": 12, "hybrid": true}, "face": "(1 1 0)"}, "method": {"name": "a slab, for the crystal as relaxed in r²SCAN+U (U = 1.4 eV on Ti)", "program": "dft"}, "notes": ["The remaining notes are on the crystal's structure and ground state.", "r²SCAN+U can choose the wrong magnetic order, or give one to a crystal that really has none.", "A U can give moments to a compound with one d electron that really has none, as it does the metal SrVO₃, and VO₂, whose ions really pair."], "caution": "The crystal's structure or ground state is in some doubt; see the notes after the results.", "structure": {"cell": {"a": 19.001, "b": 9.856, "c": 12.589, "beta": 127.11}, "sites": [["Mg", "4e", 0, 0.1901, 0.25], ["Ti", "8f", 0.0238, 0.3626, 0.0614], ["Ti", "8f", 0.0765, 0.1348, 0.9388], ["Ti", "8f", 0.0972, 0.3061, 0.7444], ["Ti", "8f", 0.1252, 0.1358, 0.5624], ["Ti", "8f", 0.1712, 0.3649, 0.4317], ["Ti", "8f", 0.2, 0.1946, 0.2544], ["Ti", "8f", 0.2252, 0.3638, 0.0644], ["O", "4e", 0, 0.7804, 0.25], ["O", "8f", 0.0283, 0.1767, 0.5708], ["O", "8f", 0.0469, 0.4485, 0.6219], ["O", "8f", 0.0578, 0.0443, 0.39], ["O", "8f", 0.0767, 0.3068, 0.4403], ["O", "8f", 0.1028, 0.2706, 0.2586], ["O", "8f", 0.1255, 0.3032, 0.0701], ["O", "8f", 0.1485, 0.0449, 0.1173], ["O", "8f", 0.1507, 0.4586, 0.8828], ["O", "8f", 0.1702, 0.192, 0.9323], ["O", "8f", 0.1989, 0.2256, 0.7458], ["O", "8f", 0.2277, 0.1858, 0.5682], ["O", "8f", 0.2457, 0.4495, 0.6136]], "relaxed_in": "r²SCAN+U (U = 1.4 eV on Ti)", "starting_structure": "a calculated one from the Materials Project"}, "ground_state": {"method": "r²SCAN+U", "program": "dft", "energy_above_hull_meV_per_atom": 3, "magnetic_order": "antiferromagnetic", "kind_of_order_is_decided_in_this_method": false}, "notes_on_the_results": {"notes": ["The slab of (1 1 0) gave no values. A run needed more time or memory than it was given.", "The remaining notes are on the crystal's structure and ground state.", "The magnetic order is undecided, since the lowest states are too close to rank with confidence."]}, "run_times": {"this_calculation": ["The learned potential PET-OMat, first guess at the structure, which DFT may not use (80 atoms): 12 s on 4 vCPUs (Intel Xeon).", "The learned potential PET-OMat, screening and relaxations of candidate slabs, 6 runs: from 7 s (at most 96 atoms) to 12 min (at most 200 atoms, 8 faces) on 16 vCPUs (Intel Xeon), summing to 18 min.", "r²SCAN+U single point, 2 runs (240 atoms, 9 k-points, spin-polarised, cell with vacuum): 6.3 to 34 min each on 32 vCPUs (AMD EPYC).", "r²SCAN+U single point, 4 runs (spin-polarised): from 2.3 min (80 atoms, 36 k-points) to 9.4 min (160 atoms, 9 k-points, cell with vacuum) on 16 vCPUs, summing to 18 min.", "r²SCAN+U relaxation in a fixed cell, 2 runs (9 k-points, spin-polarised, cell with vacuum): 23 min (160 atoms, 16 steps) and 40 min (240 atoms, 8 steps) on 32 vCPUs.", "r²SCAN+U relaxation in a fixed cell, 3 runs (spin-polarised): from 7.7 min (80 atoms, 36 k-points, 8 steps) to 38 min (160 atoms, 6 k-points, cell with vacuum, 18 steps) on 16 vCPUs (AMD EPYC), summing to 55 min.", "r²SCAN+U single point with band energies (240 atoms, 9 k-points, bands at 14 k-points, spin-polarised, cell with vacuum): 20 min on 32 vCPUs (Intel Xeon).", "r²SCAN+U single point with band energies, 2 runs (80 atoms, bands at 1 k-point, spin-polarised): 38 s (2×2×2 k-mesh) and 76 s (3×3×3 k-mesh) on 16 vCPUs (AMD EPYC).", "r²SCAN+U relaxation in a fixed cell, with its SCF unconverged, 2 runs (160 atoms, 6 k-points, spin-polarised, cell with vacuum): 68 min to 2.5 h each on 32 vCPUs (Intel Xeon).", "r²SCAN+U relaxation in a fixed cell, out of memory (160 atoms, 6 k-points, spin-polarised, cell with vacuum): 24 s on 32 vCPUs (Intel Xeon).", "HSE06 single point with band energies (80 atoms, 9 k-points, bands at 3 k-points, spin-polarised): 4.8 min on 32 vCPUs (AMD EPYC).", "Together these used 210 vCPU-hours."]}}